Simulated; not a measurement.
{"formula": "InTa2Se4", "space_group": "Imm2", "property": "relaxed structure and formation energy", "method": {"name": "r²SCAN+rVV10", "program": "dft", "known_error": "On compounds with a large volume per atom in our tests, it missed measured formation enthalpies by 0.06 eV per atom and volumes by 1.7% on average. Its competing phases and elements may have used any of our builds. Put on one zero, their energies agreed within 0.13 meV per atom in nine of ten, but about one magnetic run in fifty ended in another state."}, "notes": ["A learned potential took the relaxation's first steps, and DFT finished it. No distortion of lower symmetry was looked for, except any that an order of spins or orbitals brings, so the crystal may be unstable against one.", "The values with spin–orbit coupling rest on a further run, with no atom moved. All the others leave it out.", "The hull is built from a list of measured and predicted phases of these elements, in the same method. Most of those were relaxed by a learned potential and then loosely by DFT, which in a few left the potential's cell as it was.", "In our tests the cohesive energies of 22 transition metals missed by 0.4 eV per atom on average, and a compound carries its elements' errors in proportion.", "The states at the Fermi level are averaged over about 0.1 eV.", "A label such as Se1 counts that element's sites, in the structure's order.", "The formation energy is relative to fcc In, bcc Ta and trigonal Se.", "Our list of phases has no other structure of this formula, so none was compared."], "values": {"formation_energy_eV_per_atom": -0.826, "energy_above_hull_meV_per_atom": 3, "cohesive_energy_eV_per_atom": 5.13, "band_gap_eV": 0.0, "states_at_fermi_level_per_eV_per_atom": 0.37, "unenhanced_sommerfeld_coefficient_mJ_per_K2_per_mol_of_atoms": 0.87, "density_g_per_cm3": 7.72, "volume_Å3_per_atom": 24.35, "magnetic_order": "none", "formation_energy_with_spin_orbit_eV_per_atom": -0.822, "band_gap_with_spin_orbit_eV": 0.0, "states_at_fermi_level_with_spin_orbit_per_eV_per_atom": 0.37, "dimensions_of_bonding": 3, "is_polar": true, "nearest_neighbours_Å": {"Ta–Se": 2.58, "In–Se": 3.09}, "neighbours": {"In": "6 Se (2 at 3.09 and 4 at 3.20 Å) and 2 In at 3.47 Å [distorted InSe₆ trigonal prism]", "Ta": "6 Se (1 at 2.58, 2 at 2.59 and 3 at 2.60 Å) and 6 Ta (4 at 3.46 and 2 at 3.47 Å) [TaSe₆ trigonal prism]", "Se1": "3 Ta (2 at 2.59 and 1 at 2.60 Å) and 1 In at 3.09 Å", "Se2": "3 Ta (1 at 2.58 and 2 at 2.60 Å) and 2 In at 3.20 Å"}, "lowest_mixture_of_other_formulas": [{"formula": "InTaSe2", "space_group": "P-6m2", "share_of_atoms": 0.571, "formation_energy_eV_per_atom": -0.748, "structure_is_from": "the Materials Project"}, {"formula": "TaSe2", "space_group": "P6_3/mmc", "share_of_atoms": 0.429, "formation_energy_eV_per_atom": -0.938, "structure_is_from": "the Materials Project"}], "energy_above_that_mixture_meV_per_atom": 3}, "structure": {"cell": {"a": 3.473, "b": 16.374, "c": 5.995}, "sites": [["In", "2a", 0, 0, 0], ["Ta", "4d", 0, 0.25, 0.0192], ["Se", "4d", 0, 0.149, 0.6838], ["Se", "4d", 0, 0.3506, 0.687]], "relaxed_in": "r²SCAN+rVV10", "before_relaxation": {"source": "a calculated one, made by putting other elements into a structure from the Materials Project or the Crystallography Open Database and relaxing it with the learned potential PET-OMat", "space_group": "Imm2", "cell": {"a": 3.498, "b": 16.746, "c": 6.047}, "sites": [["In", "2a", 0, 0, 0], ["Ta", "4d", 0, 0.2498, 0.0232], ["Se", "4d", 0, 0.1506, 0.6879], ["Se", "4d", 0, 0.3496, 0.691]]}}, "notes_on_the_results": {"notes": ["Through its 6 Se, In shares faces with 2 Ta, edges with 2 In, and corners with 12 Ta. Through its 6 Se, Ta shares a face with 1 In, edges with 6 Ta, and corners with 6 In.", "The relaxed crystal is itself among the listed phases, one built by analogy with a form of InTa₂S₄.", "No lower state came from starting with parallel or opposed spins."]}, "run_times": {"relaxation_and_ground_state": ["The learned potential PET-MAD, first guess at the structure, which DFT may not use (7 atoms): 10 s on 4 vCPUs (AMD EPYC).", "r²SCAN+rVV10 single point, 8 runs (7 atoms): from 11 s (200 k-points, light settings) to 32 s (60 k-points, spin-polarised) on 4 vCPUs (AMD EPYC), summing to 2.7 min.", "r²SCAN+rVV10 single point, 5 runs (spin-polarised, light settings): from 11 s (7 atoms, 200 k-points) to 18 s (14 atoms, 120 k-points) on 16 vCPUs (AMD EPYC), summing to 74 s.", "r²SCAN+rVV10 relaxation, 2 runs (7 atoms): 13 s (240 k-points, 6 steps) and 26 s (512 k-points, 5 steps) on 16 vCPUs (AMD EPYC).", "r²SCAN+rVV10 single point with band energies (7 atoms, 288 k-points, bands at 229 k-points): 15 s on 16 vCPUs (AMD EPYC).", "r²SCAN+rVV10 single point with density of states (7 atoms, 135 k-points, 1,080-point k-mesh for the density of states): 16 s on 16 vCPUs (AMD EPYC).", "r²SCAN+rVV10+SOC single point with density of states (7 atoms, 135 k-points, 1,080-point k-mesh for the density of states): 41 s on 16 vCPUs (AMD EPYC).", "Together these used 61 vCPU-minutes."]}}